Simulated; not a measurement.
{"formula": "Pm3FeO6", "space_group": "Cmc2_1", "property": "orbital make-up of the electronic states", "method": {"name": "r²SCAN+U (U = 2.5 eV on Fe), with Löwdin's projections of the states", "program": "our DFT code", "known_error": "In our tests on eleven compounds of Cr to Ni, VASP's U, which acts on other orbitals than our DFT code's, gave the d states 1 to 9 points more of the valence edge, in one made the lowest empty state another band's, and moved the d states' centre up by up to 0.4 eV and the anion's p down by up to 0.6 in the five where those were compared, while another choice of orbitals often changes a share by 10 to 60% of itself."}, "notes": ["Our DFT code projects the states on free atoms' orbitals, made orthogonal by Löwdin's method, and our own script averages over energy, so counts and shares are approximate.", "A shell's centre is the mean energy of the middle 80% of its filled states, over all its element's atoms, and its marks are the means around their 10% and 90% points. Its count includes its share of the bonds, so a formally empty shell has one too.", "What a shell has below the lowest energy that is counted, as in the 2s bands of N, O and F, is left out, so its count can be short.", "Energies are from the valence-band top, and states are counted down to −12 eV. A shell may have gaps between its marks, so its centre is a mean and needn't be a level. Weight in a distant band can pull a mark far out, and the centre too.", "The U lowers the filled states of the shell that it acts on and raises the empty ones, so these figures depend on its size.", "The shares of the highest filled and the lowest empty state are means over any states that are degenerate with them. Those within 0.3 eV can differ, since a flatter band nearby can outweigh that state.", "The rest of the states lies in shells that aren't named, such as most elements' outer s, or in no orbital, as between the atoms. Most metals' empty p shells aren't projected on, so their neighbours' counts and shares take in part of that weight.", "The d shell of Pm is wide enough to take in part of the neighbours' states, so its weight in the filled states can be too high.", "The remaining notes are on the crystal's structure and ground state.", "Pm is calculated as trivalent, with its 4f electrons held in the core, so their moment and levels are left out. Its PAW file is pslibrary's, regenerated with an added f projector that was set by agreement with VASP.", "In our tests on oxides, the gap in r²SCAN with a U missed measured ones by 0.5 eV on average, and was about as often too wide as too narrow.", "r²SCAN+U can choose the wrong magnetic order, or give one to a crystal that really has none."], "values": {"filled_shells": {"Pm 5d": {"electrons_per_atom": 1.2, "centre_eV": -2.35, "lower_mark_eV": -3.5, "upper_mark_eV": -1.1}, "Fe 3d": {"electrons_per_atom": 5.7, "centre_eV": -4.89, "lower_mark_eV": -5.9, "upper_mark_eV": -1.1}, "O 2p": {"electrons_per_atom": 4.9, "centre_eV": -1.82, "lower_mark_eV": -3.4, "upper_mark_eV": -0.5}}, "shares_within_0.3_eV_of_the_valence_band_top_percent": {"O 2p": 82, "Fe 3d": 13, "Pm 5d": 2, "the rest": 3}, "shares_within_0.3_eV_of_the_conduction_band_bottom_percent": {"Fe 3d": 76, "O 2p": 12, "Pm 5d": 9, "the rest": 3}, "shares_of_the_highest_filled_state_percent": {"O 2p": 85, "Fe 3d": 10, "Pm 5d": 2, "the rest": 3}, "shares_of_the_lowest_empty_state_percent": {"Fe 3d": 59, "Pm 5d": 22, "O 2p": 11, "the rest": 8}, "other_spins_edge_below_the_valence_band_top_eV": 0.24, "other_spins_edge_above_the_conduction_band_bottom_eV": 1.25, "top_and_bottom_have_opposite_spins": true}, "structure": {"cell": {"a": 9.141, "b": 11.462, "c": 5.594}, "sites": [["Pm", "4a", 0, 0.1037, 0], ["Pm", "8b", 0.1926, 0.3941, 0.0446], ["Fe", "4a", 0, 0.3081, 0.5761], ["O", "4a", 0, 0.2839, 0.2421], ["O", "4a", 0, 0.4593, 0.7183], ["O", "8b", 0.1553, 0.2387, 0.7492], ["O", "8b", 0.1599, 0.0138, 0.2733]], "relaxed_in": "r²SCAN+U (U = 2.5 eV on Fe)", "starting_structure": "a calculated one from the Alexandria database"}, "ground_state": {"method": "r²SCAN+U", "program": "our DFT code", "energy_above_hull_meV_per_atom": 9, "magnetic_order_without_4f_moments": "ferromagnetic"}, "run_times": {"this_property": ["Our DFT code, r²SCAN+U single point with density of states (20 atoms, 80 k-points, 640-point k-mesh for the density of states, spin-polarised): 3.0 min on 16 vCPUs (Intel Xeon)."]}}